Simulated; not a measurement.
{"formula": "MgAgAu", "space_group": "Cmcm", "property": "orbital make-up of the electronic states", "method": {"name": "r²SCAN, with Löwdin's projections of the states", "program": "our DFT code", "known_error": "In our tests on 61 crystals, our DFT code and VASP agreed within 0.05 eV on a centre and 1 point on a share nine times in ten, but another choice of orbitals often changes a share by 10 to 60% of itself, and typically moves a centre by 0.1 eV, or by 0.3 for an early metal's d and 0.7 for a metal's p."}, "notes": ["Our DFT code projects the states on free atoms' orbitals, made orthogonal by Löwdin's method, and our own script averages over energy, so counts and shares are approximate.", "A shell's centre is the mean energy of the middle 80% of its filled states, over all its element's atoms, and its marks are the means around their 10% and 90% points. Its count includes its share of the bonds, so a formally empty shell has one too.", "Energies are from the Fermi level, and states are counted down to −12 eV. A shell may have gaps between its marks, so its centre is a mean and needn't be a level. Weight in a distant band can pull a mark far out, and the centre too.", "Densities of states are of both spins, and are converged to about 5%, except beside narrow peaks and in dips. Those at the Fermi level are averaged over about 0.1 eV, so beside a steep edge they take in its tail.", "These states are calculated without spin–orbit coupling, which would split Au 5d."], "caution": "Some of these results are doubtful; see the notes after them.", "values": {"filled_shells": {"Ag 4d": {"electrons_per_atom": 9.9, "centre_eV": -5.07, "lower_mark_eV": -6.3, "upper_mark_eV": -3.7}, "Au 5d": {"electrons_per_atom": 9.8, "centre_eV": -4.96, "lower_mark_eV": -6.2, "upper_mark_eV": -3.6}}, "states_at_the_fermi_level_per_eV_per_atom": 0.24, "mean_states_per_eV_per_atom_in_ranges_from_the_fermi_level": {"−1.5 to 0 eV": 0.27, "−0.3 to 0 eV": 0.24, "0 to 0.3 eV": 0.25, "0 to 1.5 eV": 0.25}, "shares_at_the_fermi_level_percent": {"Au 5d": 5, "Ag 4d": 4, "the rest": 91}, "states_at_the_fermi_level_per_eV_per_atom_of_its_element": {"Ag 4d": 0.029, "Au 5d": 0.039}}, "structure": {"cell": {"a": 3.813, "b": 12.98, "c": 4.202}, "sites": [["Mg", "4c", 0, 0.0873, 0.25], ["Ag", "4c", 0, 0.7509, 0.25], ["Au", "4c", 0, 0.4209, 0.25]], "relaxed_in": "r²SCAN", "starting_structure": "a calculated one from the Alexandria database"}, "ground_state": {"method": "r²SCAN", "program": "our DFT code", "energy_above_hull_meV_per_atom": 35, "magnetic_order": "none"}, "notes_on_the_results": {"notes": ["Within 1.5 eV of the Fermi level the density of states, per eV and atom and averaged over about 0.1 eV, is highest (0.29) at −1.00 eV. Within 1.5 eV of the Fermi level it is lowest (0.22) at +1.40 eV.", "The rest of the states lies in shells that aren't named, such as most elements' outer s, or in no orbital, as between the atoms. At the Fermi level it is so large that the named shells are a poor description. Most metals' empty p shells aren't projected on, so their neighbours' counts and shares take in part of that weight."]}, "run_times": {"this_property": ["Our DFT code, r²SCAN single point with density of states (6 atoms, 900 k-points, 5,184-point k-mesh for the density of states): 22 s on 16 vCPUs (AMD EPYC)."]}}